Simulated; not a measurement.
{"material": "amorphous SiO₂/largely crystalline HfO₂ with an oxide layer of 50% Ge and 50% Lu", "family": "dipole layers between amorphous silica and largely crystalline hafnia", "design": {"dopant": "Ge", "codopant": "Lu", "share": 50}, "added_cations_1e14_per_cm2": {"Ge": 3.63, "Lu": 3.63}, "method": "Learned potentials made this structure. NEP89 quenched the two films, and PET-MAD relaxed them, and then, with every mass set to 25 u, melted the middle of the stack at 5000 K, held it at 3200 K for 4.5 ps, cooled it to 1400 K in 9 ps and then to 100 K, and relaxed it. r²SCAN at 500 eV (PAW, Γ point, dipole correction) then relaxed it for up to 12 steps, towards 0.12 eV/Å. Atoms tagged 0 stayed where the potentials put them, and those tagged 2 moved as one body. The undoped stacks' and crystalline oxides' values were calculated beforehand in the DFT code, with the same PAW files. A threshold shift is the vacuum step of a blank, which is the same stack with a layer of HfO₂, less this stack's.", "check_against_measurements": "This method missed its check: for six elements, differences between mean shifts were 0.32 V off, where 0.25 was allowed and predicting no change gives 0.44. That supports a large change's direction, and not its size. The other quantities are unchecked. No measured shift was compared for Ge. No measured shift was compared for Lu.", "limits": "There is no silicon channel, gate metal or fixed charge, and the layer was put at the interface by hand. The potentials have no explicit long-range electrostatics. PET-MAD's energies favour large dipoles more than r²SCAN's do, so it probably exaggerates differences between layers. The slab's free faces can set its gap. The melt's height is fixed by an assumed volume for each oxide, which the added thickness mostly repeats.", "note": "This is one small glass. Its step scatters from glass to glass by 0.6 to 1.2 V, depending on the layer, so only the mean of many is a prediction. A state's shares are as the DFT code divides it among the atoms, and another division would give other shares.", "zero_of_the_shifts": "The blank only adds HfO₂ to HfO₂, which should shift nothing, yet its vacuum step lies 0.26 ± 0.05 V from that of the stack with no layer, for an unknown cause. So the zero of these shifts is unsure by about that much, and those from the blank were mostly more negative than the measured ones. This layer's mean shift is negative from the blank and positive from the stack with no layer, so the calculation doesn't show which way it moves a threshold.", "threshold_shift_of_all_cells_V": {"mean": -0.124, "standard_error": 0.075, "cells": 124, "mean_from_the_stack_with_no_layer": 0.142}, "left_out_of_the_mean_because": "the gap was under 0.2 eV", "r2SCAN": {"vacuum_step_hafnia_less_silica_eV": -1.883, "slab_gap_eV": 0.016, "highest_filled_state_shares": {"O": 0.84, "Si": 0.02, "Hf": 0.0, "Ge": 0.12, "Lu": 0.02}, "lowest_empty_state_shares": {"O": 0.94, "Si": 0.0, "Hf": 0.05, "Ge": 0.0, "Lu": 0.0}, "threshold_shift_V": -0.061, "largest_force_left_eV_per_angstrom": 0.092, "dopants": {"Ge": {"effective_coordination_number": 3.46, "oxygen_bond_angstrom": 1.782, "share_of_its_oxygens_on_Si": 0.62, "share_of_its_oxygens_on_Hf": 0.08}, "Lu": {"effective_coordination_number": 4.44, "oxygen_bond_angstrom": 2.162, "share_of_its_oxygens_on_Si": 0.58, "share_of_its_oxygens_on_Hf": 0.32}}, "Si_O_Si_bridges": 38, "oxygens_on_one_Si": 20, "O_O_bonds": 0}, "structure_from_the_learned_potentials": {"cell_angstrom": [10.5, 10.5, 29.0], "elements": "O O O O O Si Si O Si Si Si Si O O O O O O Si O O O Si O Si Si O Si Si O O O O O O Si O O O O Si O O O O Si Si Si O O O Si Si Si O O O O O O O Si O O O Si O O Si Si O O Hf Hf O Hf Hf O Hf O O O O O Hf O O O O Hf O O Hf Hf Hf Hf Hf O Hf O O Hf Hf O O O O O O O O Hf O O Hf O Hf O O O O O Hf O O Hf O O O O O Hf O O O O Hf O Hf O O O Hf O O O O Ge O O O O Ge Lu O O Ge O O O Ge Lu O O Lu Lu", "tags": "1110001010101101001111000100110001011100111010110101001111011100011100002121211222111211111221211111222121112222222222212111111221222111211212221111111111111111111111", "positions_angstrom": [[7.457, 0.497, 9.838], [1.175, 7.888, 9.525], [0.308, 8.276, 15.454], [3.056, 2.138, 5.218], [9.836, 2.84, 7.51], [6.588, 8.017, 8.467], [1.608, 8.632, 14.57], [6.633, 6.939, 7.263], [2.723, 8.214, 9.224], [5.746, 5.693, 6.775], [7.001, 0.851, 15.392], [9.728, 3.36, 5.956], [9.86, 9.709, 10.172], [3.723, 1.039, 15.241], [7.892, 8.933, 8.313], [2.176, 10.36, 11.153], [4.562, 0.267, 6.385], [6.863, 2.815, 7.45], [3.736, 9.797, 11.339], [1.554, 10.243, 14.258], [6.935, 1.961, 11.848], [6.477, 7.306, 9.853], [1.737, 2.535, 6.051], [1.404, 1.349, 7.127], [3.181, 6.99, 6.631], [0.44, 6.452, 9.901], [0.522, 5.616, 8.46], [4.098, 9.515, 7.252], [2.125, 1.056, 14.977], [1.777, 2.407, 14.073], [2.936, 9.624, 8.403], [5.341, 8.984, 8.141], [10.031, 4.957, 6.081], [0.883, 3.946, 18.03], [1.696, 6.51, 6.229], [0.553, 0.224, 10.803], [3.644, 8.371, 10.549], [1.448, 4.916, 13.556], [3.284, 7.019, 8.265], [5.412, 4.876, 8.136], [4.351, 2.191, 16.257], [0.609, 1.415, 9.638], [5.858, 5.038, 11.515], [1.871, 3.975, 6.82], [8.025, 7.445, 15.741], [6.883, 3.196, 5.856], [1.942, 6.235, 12.652], [1.667, 3.443, 12.784], [3.531, 8.483, 6.129], [0.363, 3.185, 11.951], [0.426, 2.668, 5.096], [6.702, 6.624, 15.554], [5.512, 3.273, 8.251], [0.095, 1.511, 8.083], [9.467, 6.473, 10.499], [1.474, 7.667, 13.208], [1.496, 5.948, 11.12], [3.592, 6.083, 12.907], [6.562, 4.777, 5.726], [4.898, 0.35, 10.792], [9.709, 2.998, 14.802], [8.657, 10.087, 9.135], [9.449, 0.382, 7.985], [4.343, 6.039, 6.05], [8.344, 2.953, 5.248], [6.209, 1.286, 10.512], [5.643, 2.586, 9.703], [4.309, 9.396, 12.824], [0.892, 5.282, 6.921], [4.426, 1.811, 6.008], [4.299, 2.592, 7.432], [5.72, 2.302, 5.16], [7.324, 1.876, 23.474], [0.399, 3.042, 19.722], [2.071, 0.733, 23.894], [0.353, 8.357, 19.631], [3.823, 1.883, 23.474], [5.547, 9.684, 20.25], [8.977, 10.479, 18.018], [2.068, 5.987, 23.902], [0.32, 3.136, 21.895], [9.071, 8.426, 23.843], [5.406, 7.242, 19.785], [10.378, 1.373, 18.764], [3.834, 3.155, 19.721], [5.575, 0.733, 23.897], [3.15, 3.501, 12.04], [2.991, 8.344, 15.269], [0.62, 9.596, 18.026], [7.283, 2.998, 19.75], [7.652, 1.234, 18.919], [0.318, 5.662, 22.087], [3.818, 7.137, 23.472], [1.981, 0.538, 18.357], [9.071, 9.794, 22.365], [5.922, 5.578, 18.668], [7.278, 8.285, 19.632], [3.755, 9.936, 18.31], [9.793, 7.197, 16.676], [0.243, 6.672, 18.421], [9.068, 5.985, 23.905], [0.32, 1.879, 23.475], [5.572, 9.798, 22.369], [6.881, 9.52, 18.055], [5.57, 5.989, 23.901], [1.973, 9.682, 20.184], [7.057, 8.173, 12.51], [2.054, 4.383, 20.274], [7.323, 0.411, 22.077], [5.57, 3.175, 23.849], [9.072, 3.171, 23.857], [2.07, 9.8, 22.365], [2.067, 8.428, 23.838], [0.32, 8.388, 21.885], [7.321, 7.134, 23.474], [0.32, 0.415, 22.079], [9.07, 4.544, 22.382], [7.33, 3.134, 21.896], [5.567, 8.429, 23.844], [7.036, 5.075, 15.07], [3.821, 8.389, 21.886], [9.1, 3.87, 20.211], [2.068, 5.717, 18.555], [2.047, 7.154, 20.077], [2.203, 1.886, 19.823], [5.56, 0.426, 18.603], [3.382, 7.234, 17.974], [7.325, 8.383, 21.887], [3.82, 5.661, 22.089], [5.431, 1.904, 19.95], [3.824, 0.415, 22.081], [5.571, 4.549, 22.379], [2.072, 3.174, 23.849], [1.924, 5.674, 16.431], [5.878, 1.443, 16.473], [5.632, 4.354, 20.34], [0.319, 7.136, 23.471], [5.739, 6.414, 16.826], [3.705, 8.338, 19.662], [9.069, 0.728, 23.895], [9.07, 9.449, 20.25], [7.323, 5.661, 22.088], [2.068, 4.547, 22.378], [3.822, 3.136, 21.892], [1.488, 1.445, 16.428], [6.399, 10.118, 14.547], [7.68, 6.45, 19.116], [5.837, 8.806, 13.526], [9.028, 8.416, 18.119], [10.361, 0.555, 12.193], [5.575, 7.361, 14.586], [9.751, 5.335, 15.725], [6.443, 3.213, 13.102], [9.294, 2.127, 12.839], [6.941, 3.951, 18.107], [3.93, 4.697, 18.449], [8.632, 4.382, 14.772], [8.371, 0.519, 16.169], [8.078, 4.143, 12.986], [3.883, 1.937, 17.834], [4.466, 4.627, 12.418], [7.512, 6.515, 11.343], [4.03, 3.632, 15.699], [7.263, 2.119, 14.357], [1.07, 3.838, 15.925], [3.726, 6.604, 15.989]]}, "structure_after_r2SCAN": {"cell_angstrom": [10.5, 10.5, 29.0], "elements": "O O O O O Si Si O Si Si Si Si O O O O O O Si O O O Si O Si Si O Si Si O O O O O O Si O O O O Si O O O O Si Si Si O O O Si Si Si O O O O O O O Si O O O Si O O Si Si O O Hf Hf O Hf Hf O Hf O O O O O Hf O O O O Hf O O Hf Hf Hf Hf Hf O Hf O O Hf Hf O O O O O O O O Hf O O Hf O Hf O O O O O Hf O O Hf O O O O O Hf O O O O Hf O Hf O O O Hf O O O O Ge O O O O Ge Lu O O Ge O O O Ge Lu O O Lu Lu", "tags": "1110001010101101001111000100110001011100111010110101001111011100011100002121211222111211111221211111222121112222222222212111111221222111211212221111111111111111111111", "positions_angstrom": [[7.405, 0.504, 9.819], [1.1, 7.933, 9.437], [0.033, 8.484, 15.269], [3.056, 2.138, 5.218], [9.836, 2.84, 7.51], [6.588, 8.017, 8.467], [1.396, 8.789, 14.453], [6.633, 6.939, 7.263], [2.67, 8.215, 9.192], [5.746, 5.693, 6.775], [6.667, 1.003, 15.361], [9.728, 3.36, 5.956], [9.802, 9.768, 10.217], [3.44, 1.395, 15.144], [7.892, 8.933, 8.313], [2.076, 10.423, 11.158], [4.562, 0.267, 6.385], [6.863, 2.815, 7.45], [3.619, 9.84, 11.301], [1.429, 10.405, 14.187], [6.825, 1.961, 11.834], [6.444, 7.333, 9.873], [1.737, 2.535, 6.051], [1.404, 1.349, 7.127], [3.181, 6.99, 6.631], [0.36, 6.508, 9.838], [0.522, 5.616, 8.46], [4.098, 9.515, 7.252], [1.848, 1.26, 14.918], [1.413, 2.614, 14.054], [2.936, 9.624, 8.403], [5.341, 8.984, 8.141], [10.031, 4.957, 6.081], [0.407, 4.146, 17.974], [1.696, 6.51, 6.229], [0.482, 0.306, 10.809], [3.524, 8.39, 10.561], [1.203, 5.116, 13.516], [3.284, 7.019, 8.265], [5.412, 4.876, 8.136], [4.087, 2.471, 16.212], [0.571, 1.476, 9.645], [5.608, 5.174, 11.409], [1.871, 3.975, 6.82], [7.731, 7.589, 15.65], [6.883, 3.196, 5.856], [1.768, 6.399, 12.596], [1.385, 3.643, 12.748], [3.531, 8.483, 6.129], [0.073, 3.401, 11.911], [0.426, 2.668, 5.096], [6.4, 6.765, 15.498], [5.512, 3.273, 8.251], [0.095, 1.511, 8.083], [9.382, 6.538, 10.445], [1.29, 7.856, 13.073], [1.399, 6.03, 11.071], [3.394, 6.199, 12.896], [6.562, 4.777, 5.726], [4.82, 0.349, 10.749], [9.345, 3.153, 14.756], [8.626, 10.109, 9.127], [9.449, 0.382, 7.985], [4.343, 6.039, 6.05], [8.344, 2.953, 5.248], [6.137, 1.269, 10.474], [5.611, 2.604, 9.709], [4.136, 9.491, 12.81], [0.892, 5.282, 6.921], [4.426, 1.811, 6.008], [4.299, 2.592, 7.432], [5.72, 2.302, 5.16], [6.828, 2.098, 23.428], [-0.074, 3.249, 19.674], [1.576, 0.954, 23.847], [-0.086, 8.519, 19.653], [3.328, 2.105, 23.427], [5.053, 9.876, 20.177], [8.514, 10.694, 18.029], [1.573, 6.208, 23.855], [-0.175, 3.358, 21.849], [8.576, 8.648, 23.797], [4.968, 7.406, 19.832], [9.94, 1.558, 18.717], [3.374, 3.35, 19.68], [5.08, 0.954, 23.851], [2.878, 3.62, 12.034], [2.713, 8.379, 15.218], [0.066, 9.73, 17.996], [6.808, 3.217, 19.726], [7.168, 1.458, 18.884], [-0.177, 5.883, 22.04], [3.323, 7.358, 23.425], [1.49, 0.708, 18.303], [8.576, 10.016, 22.318], [5.405, 5.791, 18.618], [6.758, 8.527, 19.682], [3.283, 10.155, 18.27], [9.535, 7.389, 16.486], [-0.187, 6.915, 18.332], [8.573, 6.206, 23.858], [-0.175, 2.101, 23.428], [5.077, 10.019, 22.322], [6.477, 9.71, 18.054], [5.075, 6.21, 23.854], [1.478, 9.867, 20.103], [6.915, 8.262, 12.519], [1.578, 4.582, 20.203], [6.828, 0.633, 22.03], [5.075, 3.396, 23.802], [8.576, 3.393, 23.81], [1.575, 10.022, 22.319], [1.572, 8.649, 23.791], [-0.175, 8.609, 21.838], [6.826, 7.355, 23.427], [-0.175, 0.636, 22.032], [8.575, 4.765, 22.336], [6.835, 3.356, 21.849], [5.072, 8.65, 23.797], [6.714, 5.214, 15.031], [3.326, 8.61, 21.839], [8.625, 4.072, 20.142], [1.616, 5.911, 18.505], [1.606, 7.35, 20.019], [1.754, 2.086, 19.705], [5.105, 0.672, 18.541], [3.064, 7.368, 17.953], [6.83, 8.605, 21.841], [3.324, 5.882, 22.042], [4.95, 2.081, 19.93], [3.329, 0.636, 22.035], [5.076, 4.77, 22.332], [1.577, 3.396, 23.802], [1.487, 5.878, 16.392], [5.543, 1.596, 16.447], [5.142, 4.555, 20.283], [-0.176, 7.357, 23.424], [5.444, 6.606, 16.782], [3.266, 8.543, 19.617], [8.574, 0.949, 23.848], [8.591, 9.623, 20.154], [6.827, 5.882, 22.041], [1.573, 4.769, 22.331], [3.327, 3.358, 21.845], [1.16, 1.561, 16.369], [6.143, 10.233, 14.53], [7.228, 6.736, 19.072], [5.649, 8.896, 13.49], [8.587, 8.599, 17.911], [10.264, 0.73, 12.172], [5.296, 7.466, 14.508], [9.44, 5.533, 15.552], [6.176, 3.255, 12.982], [9.06, 2.242, 12.756], [6.468, 4.194, 18.093], [3.472, 4.879, 18.366], [8.287, 4.542, 14.666], [8.025, 0.715, 16.164], [7.776, 4.293, 12.892], [3.552, 2.186, 17.756], [4.216, 4.752, 12.301], [7.445, 6.547, 11.398], [3.894, 3.954, 15.676], [6.898, 2.286, 14.346], [0.623, 4.022, 15.873], [3.407, 6.607, 15.928]]}, "run_times": ["melt and quench of 2 cells with the learned potential PET-MAD, 64 runs (166 atoms): 2,081 to 5,269 s each on 4 vCPUs (AMD EPYC, Intel Xeon).", "r²SCAN relaxation, 128 runs (166 atoms): 111 to 739 s each on 16 vCPUs (AMD EPYC, Intel Xeon).", "HSE06 single point, 4 runs (166 atoms): 415 to 2,049 s each on 16 vCPUs (AMD EPYC, Intel Xeon)."]}